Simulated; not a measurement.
{"formula": "YInI6", "space_group": "C2", "property": "Bader charges", "method": {"name": "r²SCAN+rVV10, with Bader's analysis of the density", "program": "our DFT code", "known_error": "In our tests on over 100 crystals, our DFT code's and VASP's mean charges of an element differed by 0.01 e in the median, and by about 0.3 e at most, in perchlorates, where our DFT code's match a calculation with all the electrons."}, "notes": ["A Bader charge is not an oxidation state: in a salt it's usually smaller, and in an alloy it also counts how the atoms share the space.", "Our own script averages the atoms' charges, and gives any maximum of the density on a bond between two like atoms of a non-metal or metalloid to those atoms.", "The values leave out spin–orbit coupling.", "The remaining notes are on the crystal's structure and ground state.", "The gap of a halide in r²SCAN+rVV10 is typically 25 to 35% too narrow, by our tests.", "With spin–orbit coupling a gap in r²SCAN+rVV10 is usually too narrow, so it needn't be nearer the real one than the gap without."], "structure": {"cell": {"a": 7.382, "b": 12.791, "c": 7.348, "beta": 109.2}, "sites": [["Y", "2a", 0, 0, 0], ["In", "2a", 0, 0.3328, 0], ["I", "4c", 0.2382, 0.1707, 0.2518], ["I", "4c", 0.2412, 0.3344, 0.7539], ["I", "4c", 0.2454, 0.4927, 0.2491]], "relaxed_in": "r²SCAN+rVV10", "starting_structure": "a calculated one from the Open Quantum Materials Database"}, "values": {"mean_charges_e": {"Y": 1.98, "In": 1.23, "I": -0.54}, "mean_basin_volumes_Å3": {"Y": 15.8, "In": 17.6, "I": 48.7}}, "ground_state": {"method": "r²SCAN+rVV10", "program": "our DFT code", "energy_above_hull_meV_per_atom": 14, "magnetic_order": "none"}, "run_times": {"this_property": ["Our DFT code, r²SCAN+rVV10 single point with Bader charges (8 atoms, 5×5×5 k-mesh): 62 s on 4 vCPUs (Intel Xeon)."]}}